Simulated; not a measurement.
{"formula": "Na5UO6", "space_group": "C2/m", "property": "relaxed structure and formation energy", "method": {"name": "r²SCAN", "program": "dft", "known_error": "On compounds of Pa to Cm in our tests, with or without rVV10, it missed over 50 measured formation enthalpies by 0.07 to 0.08 eV per atom and 147 volumes by 2.2% on average. Its competing phases and elements may have used any of our builds. Put on one zero, their energies agreed within 0.13 meV per atom in nine of ten, but about one magnetic run in fifty ended in another state."}, "notes": ["A learned potential took the relaxation's first steps, and DFT finished it. No distortion of lower symmetry was looked for, except any that an order of spins or orbitals brings, so the crystal may be unstable against one.", "The values with spin–orbit coupling rest on a further run, with no atom moved and the spins started along c. All the others leave it out. With Pa to Cm we haven't tested the coupling's effect on the formation energy against measurement, and it can differ much between functionals and between programs.", "The hull is built from a list of measured and predicted phases of these elements, in the same method. Most of those were relaxed by a learned potential and then loosely by DFT, which in a few left the potential's cell as it was.", "In our tests the cohesive energies of Th to Cm missed by up to 1 eV per atom.", "A label such as Na1 counts that element's sites, in the structure's order.", "The formation energy is relative to bcc Na, α-U and O₂ molecules.", "Our list of phases has no other structure of this formula, so none was compared.", "Uranium has no stable isotope, so this crystal is radioactive.", "Its two gaps alone don't show whether spin–orbit coupling has inverted the bands.", "By the formula's charges, its anions' p bands have holes, which r²SCAN tends to spread too far. A real crystal would probably trap those, on single anions or between two, and so have a wider gap.", "r²SCAN can choose the wrong magnetic order, or give one to a crystal that really has none."], "caution": "Some of these results are doubtful; see the notes after them.", "structure": {"cell": {"a": 5.759, "b": 9.925, "c": 5.806, "beta": 109.85}, "sites": [["Na", "2a", 0, 0, 0], ["Na", "4g", 0, 0.3235, 0], ["Na", "4h", 0, 0.1667, 0.5], ["U", "2d", 0, 0.5, 0.5], ["O", "4i", 0.2899, 0, 0.7202], ["O", "8j", 0.2205, 0.3548, 0.7285]], "relaxed_in": "r²SCAN", "before_relaxation": {"source": "a calculated one, made by putting other elements into a structure from the Materials Project or the Crystallography Open Database and relaxing it with the learned potential PET-OMat", "space_group": "C2/m", "cell": {"a": 5.883, "b": 10.119, "c": 5.809, "beta": 110.26}, "sites": [["Na", "2a", 0, 0, 0], ["Na", "4g", 0, 0.3255, 0], ["Na", "4h", 0, 0.167, 0.5], ["U", "2d", 0, 0.5, 0.5], ["O", "4i", 0.2867, 0, 0.7136], ["O", "8j", 0.2196, 0.3546, 0.7261]]}}, "values": {"formation_energy_eV_per_atom": -2.264, "energy_above_hull_meV_per_atom": 43, "cohesive_energy_eV_per_atom": 4.59, "band_gap_eV": 0.08, "gap_is_direct": false, "least_direct_gap_eV": 0.11, "density_g_per_cm3": 4.78, "volume_Å3_per_atom": 13.01, "magnetic_order": "ferromagnetic", "kind_of_order_is_decided_in_this_method": false, "net_moment_μB_per_formula_unit": 1.0, "formation_energy_with_spin_orbit_eV_per_atom": -2.307, "band_gap_with_spin_orbit_eV": 0.11, "dimensions_of_bonding": 3, "is_polar": false, "nearest_neighbours_Å": {"U–O": 2.04, "Na–O": 2.33}, "neighbours": {"Na1": "6 O (4 at 2.33 and 2 at 2.70 Å) [NaO₆ octahedron, uneven bonds, angles 76 to 104°]", "Na2": "6 O (2 at 2.36, 2 at 2.42 and 2 at 2.55 Å) [NaO₆ octahedron, angles 73 to 98°]", "Na3": "6 O (4 at 2.39 and 2 at 2.42 Å) [NaO₆ octahedron, angles 76 to 97°]", "U": "6 O (2 at 2.04 and 4 at 2.08 Å) [UO₆ octahedron]", "O1": "1 U at 2.04 Å and 5 Na (2 at 2.39, 2 at 2.42 and 1 at 2.70 Å)", "O2": "1 U at 2.08 Å and 5 Na at 2.33 to 2.55 Å"}, "shortest_distances_of_other_pairs_Å": {"Na–Na": 3.21, "Na–U": 3.31}, "lowest_mixture_of_other_formulas": [{"formula": "Na4UO5", "space_group": "I4/m", "share_of_atoms": 0.833, "formation_energy_eV_per_atom": -2.529, "structure_is_from": "the Materials Project"}, {"formula": "Na2O2", "space_group": "P-62m", "share_of_atoms": 0.167, "formation_energy_eV_per_atom": -1.196, "structure_is_from": "the Materials Project"}], "energy_above_that_mixture_meV_per_atom": 43}, "notes_on_the_results": {"notes": ["Through their 6 O, Na1 and Na2 each share edges with 10 Na and 2 U, and corners with 4 Na (Na–O–Na 164 to 167°) and 2 U. Through its 6 O, Na3 shares edges with 9 Na and 3 U, and corners with 6 Na (Na–O–Na 164 to 167°). Through its 6 O, U shares edges with 12 Na, and corners with 6 Na.", "The relaxed crystal is itself among the listed phases, one built by analogy with a form of Na₅NpO₆.", "The magnetic order is undecided, since the lowest states are too close to rank with confidence.", "The band gap is indirect, from the zone-boundary point k = (0, 1, 0.5) to a point near k = (0.64, 0, −0.04). Both edges of the gap belong to the minority spin. The least direct gap within one spin lies at a point near k = (0.65, 0, −0.08). Here k is in the reciprocal axes of the conventional cell.", "Spin–orbit coupling takes its largest spin moment from 0.14 to 0.09 μB."]}, "run_times": {"relaxation_and_ground_state": ["The learned potential PET-OMat, first guess at the structure, which DFT may not use (12 atoms): 9 s on 4 vCPUs (AMD EPYC).", "r²SCAN single point, 8 runs (12 atoms): from 9 s (144 k-points, spin-polarised, light settings) to 36 s (5×5×5 k-mesh, spin-polarised, light settings) on 4 vCPUs, summing to 2.0 min.", "r²SCAN single point, 14 runs (spin-polarised): from 9 s (24 atoms, 60 k-points, light settings) to 52 s (24 atoms, 288 k-points) on 16 vCPUs, summing to 4.8 min.", "r²SCAN relaxation (12 atoms, 294 k-points, spin-polarised, 6 steps): 39 s on 16 vCPUs (AMD EPYC).", "r²SCAN single point with band energies, 4 runs (12 atoms, spin-polarised): from 14 s (192 k-points, bands at 19 k-points) to 68 s (576 k-points, bands at 457 k-points) on 16 vCPUs (Intel Xeon), summing to 2.2 min.", "r²SCAN+SOC single point with band energies, 2 runs (12 atoms, 192 k-points): 56 s (bands at 19 k-points) and 60 s (with a search for the band edges over many further k-points) on 16 vCPUs (Intel Xeon).", "Together these used 2.7 vCPU-hours."]}}